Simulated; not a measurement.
{"material": "amorphous Ga₆₀Sn₁₆In₁₃Zn₁₁ oxide", "family": "amorphous oxide semiconductors", "design": {"base": "Ga", "second": "In", "second_percent": 13, "third": "Zn", "third_percent": 11, "fourth": "Sn", "fourth_percent": 16}, "nominal_atomic_percent": {"Ga": 23.76, "In": 5.15, "O": 60.4, "Sn": 6.34, "Zn": 4.36}, "method": "One cell of this glass, which learned potentials quenched from the melt and DFT then relaxed. One cell's values scatter about the glass's. Springs kept the hot anions from pairing. So fast a quench leaves more disorder than a real glass has, and the composition may really crystallise or unmix. VASP then calculated the cells in r²SCAN+rVV10 at one k-point, without spin. A cell counts as relaxed if no force is over 0.15 eV/Å. A learned potential proposes how the ions follow a strain or a field, and directions in which it slides are pinned. That can leave one cell's modulus a fifth too high. The moduli are Voigt's averages, an upper bound. Neighbours are counted within 1.32 times the cation's usual distance to its three nearest anions, and their means are over the cations. The mean bond length averages each kind of bond's median. The formation energy is from the elements' crystals and molecules, whose runs had their own cutoff and k-meshes, with no correction. The electrons' responses are plain r²SCAN's. ε∞ is from our DFT code, by perturbation theory on a 3×3×3 mesh, with the cells as VASP had relaxed them. The ions' part of κ is VASP's, with Born charges from a finite field at one k-point. The spectrum is VASP's, of independent electrons on a 3×3×3 mesh, with the empty bands raised by HSE06's shift. Tauc's line is fitted where α is 30,000 to 200,000 per cm, and no gap is given where it ends well below the cells' lowest transitions. The index is at 633 nm, from our DFT code's ε∞, with that spectrum's dispersion.", "check_against_measurements": {"summary": "Against measurements on dense films and bulk glasses of oxides and oxynitrides, this method's mean error, and its root-mean-square error in a change, were: density 1% low and 5% (45 cases); Young's modulus 18% low and 21% (29 cases); index 1% high and 3% (34 cases); dielectric constant κ 3% low and 37% (76 cases); Tauc gap 13% low and 23% (31 cases, and 1 with no value). Over amorphous materials of all sorts, they were 1% high and 2% for 50 bond lengths, and 1% high and 13% for 53 coordination numbers. No formation energy or thermal conductivity was compared. Those cases had ε∞ from VASP's finite field at one k-point, so the index and κ with our DFT code's ε∞ haven't been compared with measurements.", "properties": {"density": {"bar": "met", "least_change_taken_as_resolved": "12%"}, "Young's modulus": {"bar": "missed, with an error in a change of 21% (23% among films), against a bar of 11% and 64% for predicting no change", "least_change_taken_as_resolved": "26%"}, "refractive index": {"bar": "missed, with an error in a change of 4.1% among films, against a bar of 3.5% and 19% for predicting no change", "least_change_taken_as_resolved": "7%"}, "dielectric constant κ": {"bar": "missed, with an error in a change of 37% (45% among films), against a bar of 15% and 90% for predicting no change", "least_change_taken_as_resolved": "57%"}, "mean bond length": {"bar": "missed, with an error in a change of 2.7% among films, against a bar of 2% and 22% for predicting no change", "least_change_taken_as_resolved": "4%"}, "mean coordination number": {"bar": "missed, with an error in a change of 13% (15% among films), against a bar of 10% and 69% for predicting no change", "least_change_taken_as_resolved": "17%"}}}, "atoms_in_the_cell": {"Ga": 23, "In": 5, "O": 58, "Sn": 6, "Zn": 4}, "density_g_per_cm3": 5.785, "youngs_modulus_gpa": 127.952, "mean_coordination": 4.947, "mean_bond_length_angstrom": 1.973, "formation_energy_ev_per_atom": -1.893, "static_dielectric_constant": 12.743, "refractive_index": 2.007, "bulk_modulus_gpa": 131.629, "shear_modulus_gpa": 47.815, "electronic_dielectric_constant": 3.88, "hse06_gap_between_levels_at_gamma_ev": 2.687, "failures": [], "structure_from_the_learned_potential": {"cubic_cell_side_angstrom": 10.55, "positions_angstrom": {"Ga": [[6.868, 9.203, 4.297], [1.429, 1.979, 5.703], [9.01, 8.56, 7.342], [1.164, 7.273, 8.698], [5.509, 0.649, 2.695], [9.446, 6.675, 2.872], [3.675, 9.121, 7.904], [2.932, 5.596, 3.646], [6.524, 9.362, 1.052], [8.601, 0.339, 9.475], [6.573, 5.375, 0.109], [4.379, 6.866, 5.803], [3.689, 4.075, 10.085], [6.461, 7.411, 8.237], [0.252, 9.323, 4.371], [1.089, 2.916, 9.274], [0.024, 0.332, 1.498], [6.929, 3.211, 8.281], [0.752, 10.348, 7.392], [3.657, 2.036, 8.036], [1.368, 5.408, 1.077], [8.338, 0.964, 3.895], [1.945, 4.689, 6.836]], "In": [[9.221, 3.366, 0.192], [3.359, 0.457, 10.517], [6.118, 6.761, 2.896], [4.792, 3.064, 5.318], [6.283, 0.325, 7.061]], "O": [[5.519, 7.802, 1.195], [9.74, 9.99, 8.407], [7.136, 9.053, 7.64], [7.279, 3.794, 10.011], [7.301, 10.072, 2.647], [9.931, 0.157, 3.308], [2.511, 3.998, 8.608], [9.44, 1.248, 0.294], [9.129, 3.338, 2.262], [7.395, 6.738, 9.77], [1.898, 1.293, 8.805], [4.702, 8.014, 8.982], [0.514, 3.842, 5.868], [7.658, 10.5, 5.322], [1.217, 4.892, 3.031], [1.992, 9.515, 3.695], [0.184, 7.724, 3.498], [5.64, 6.305, 6.982], [9.917, 7.482, 9.014], [10.148, 6.195, 1.129], [5.122, 9.56, 3.687], [10.53, 1.334, 6.609], [1.872, 8.909, 8.172], [4.379, 6.748, 3.965], [7.539, 1.409, 8.374], [4.071, 8.683, 6.149], [2.118, 6.429, 10.029], [0.036, 9.113, 0.967], [4.944, 0.961, 5.596], [1.129, 2.223, 3.852], [6.259, 4.482, 4.747], [4.791, 5.529, 10.201], [3.639, 3.848, 3.736], [8.062, 7.495, 1.943], [6.6, 4.987, 1.921], [6.73, 1.941, 3.244], [2.875, 9.078, 0.516], [1.72, 1.196, 1.263], [7.106, 7.452, 4.564], [8.339, 6.849, 7.101], [0.784, 5.947, 7.508], [7.996, 4.168, 7.123], [4.379, 0.231, 8.288], [3.809, 1.218, 3.221], [2.996, 4.112, 1.218], [2.914, 2.876, 6.42], [0.704, 3.755, 0.356], [2.192, 0.272, 6.089], [10.38, 9.089, 6.133], [5.331, 2.901, 7.441], [2.662, 6.668, 1.937], [4.188, 2.338, 9.876], [8.904, 5.298, 4.002], [2.9, 5.734, 5.665], [5.325, 0.223, 0.906], [9.962, 3.422, 8.681], [8.79, 2.649, 4.692], [7.858, 9.415, 10.363]], "Sn": [[9.131, 7.822, 0.237], [3.811, 7.344, 0.196], [3.549, 10.193, 4.752], [2.566, 2.623, 2.498], [7.469, 3.805, 3.337], [10.364, 3.808, 3.951]], "Zn": [[7.285, 5.759, 5.887], [9.348, 2.791, 6.795], [1.646, 8.424, 2.049], [9.477, 5.442, 7.847]]}}, "structure_relaxed_by_dft": {"cubic_cell_side_angstrom": 10.54, "positions_angstrom": {"Ga": [[6.866, 9.193, 4.31], [1.412, 1.971, 5.679], [9.003, 8.576, 7.333], [1.168, 7.262, 8.678], [5.508, 0.649, 2.681], [9.435, 6.674, 2.88], [3.69, 9.106, 7.898], [2.923, 5.601, 3.641], [6.53, 9.335, 1.062], [8.588, 0.344, 9.471], [6.565, 5.371, 0.119], [4.381, 6.855, 5.8], [3.677, 4.079, 10.066], [6.48, 7.4, 8.227], [0.262, 9.316, 4.378], [1.08, 2.902, 9.264], [0.032, 0.331, 1.488], [6.913, 3.216, 8.277], [0.77, 10.365, 7.422], [3.643, 2.03, 8.016], [1.363, 5.402, 1.076], [8.332, 0.959, 3.887], [1.935, 4.678, 6.815]], "In": [[9.21, 3.382, 0.2], [3.372, 0.443, 10.504], [6.113, 6.753, 2.905], [4.781, 3.065, 5.299], [6.278, 0.338, 7.049]], "O": [[5.51, 7.781, 1.198], [9.752, 9.975, 8.433], [7.125, 9.069, 7.644], [7.259, 3.777, 10.019], [7.311, 10.073, 2.655], [9.937, 0.16, 3.304], [2.498, 3.992, 8.59], [9.436, 1.263, 0.294], [9.118, 3.339, 2.265], [7.403, 6.73, 9.775], [1.873, 1.269, 8.773], [4.71, 8.004, 8.984], [0.497, 3.833, 5.856], [7.66, 10.496, 5.335], [1.196, 4.906, 3.029], [2.0, 9.506, 3.687], [0.196, 7.701, 3.524], [5.627, 6.279, 6.992], [9.91, 7.45, 9.01], [10.119, 6.17, 1.126], [5.123, 9.539, 3.672], [10.506, 1.334, 6.607], [1.884, 8.901, 8.17], [4.376, 6.755, 3.957], [7.542, 1.421, 8.357], [4.09, 8.682, 6.137], [2.121, 6.405, 10.012], [0.044, 9.093, 0.97], [4.947, 0.961, 5.573], [1.118, 2.23, 3.823], [6.238, 4.487, 4.737], [4.788, 5.528, 10.181], [3.623, 3.843, 3.729], [8.048, 7.505, 1.949], [6.599, 4.981, 1.931], [6.714, 1.95, 3.241], [2.878, 9.067, 0.514], [1.73, 1.182, 1.248], [7.107, 7.437, 4.577], [8.309, 6.862, 7.109], [0.776, 5.947, 7.475], [7.98, 4.176, 7.117], [4.379, 0.235, 8.278], [3.801, 1.214, 3.204], [3.004, 4.114, 1.218], [2.905, 2.876, 6.399], [0.711, 3.728, 0.374], [2.195, 0.273, 6.074], [10.385, 9.09, 6.144], [5.324, 2.89, 7.42], [2.664, 6.664, 1.933], [4.165, 2.33, 9.864], [8.884, 5.295, 4.013], [2.892, 5.732, 5.648], [5.336, 0.219, 0.885], [9.948, 3.449, 8.678], [8.774, 2.648, 4.693], [7.862, 9.405, 10.36]], "Sn": [[9.13, 7.814, 0.238], [3.807, 7.334, 0.195], [3.553, 10.182, 4.739], [2.564, 2.618, 2.478], [7.459, 3.802, 3.346], [10.346, 3.81, 3.946]], "Zn": [[7.28, 5.748, 5.887], [9.328, 2.792, 6.795], [1.652, 8.415, 2.054], [9.463, 5.451, 7.853]]}}, "run_times": ["r²SCAN response to a field in our DFT code, 4 runs (96 to 99 atoms): 25 to 28 s each on one H100."]}